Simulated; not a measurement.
{"formula": "ZnCo2Te4", "space_group": "Fd-3m", "property": "band gap", "method": {"name": "HSE06, without phonons or spin–orbit coupling, but for the values that name the coupling", "program": "dft", "known_error": "In our tests on eight compounds of Cr, Fe, Co or Ni without moments, HSE06's gap was always wider than the measured one, by 0.5 to 2.3 eV, about as much as it lay above plain r²SCAN's."}, "notes": ["If this gap lies between the filled and the empty d levels of Co, HSE06 may overstate it, since in pyrite it sets such levels over 1 eV farther apart than GW does (Zhang and Jiang, 2021, Front. Chem. 9, 747972).", "HSE06's band edges were sought on its k-mesh, at points where the ground state's bands lie at or near their edges, and where its own levels pointed to a narrower gap. So a place that symmetry doesn't fix is usually taken from those bands, and is only rough.", "The change that spin–orbit coupling makes to the gap is from HSE06 made self-consistent with it.", "Coordinates of k are in the reciprocal axes of the conventional cell.", "The remaining notes are on the crystal's structure and ground state.", "r²SCAN puts the magnetic metals Cr, Fe and Co too low in energy beside many of their compounds, so this crystal's energy above the hull may be too high."], "caution": "Some of these results are doubtful; see the notes after them.", "structure": {"origin_choice": 2, "cell": {"a": 10.902}, "sites": [["Zn", "8a", 0.125, 0.125, 0.125], ["Co", "16d", 0.5, 0.5, 0.5], ["Te", "32e", 0.2649, 0.2649, 0.2649]], "relaxed_in": "r²SCAN", "starting_structure": "a guess, made by putting other elements into another crystal's structure, and relaxing or resizing it with learned potentials"}, "values": {"band_gap_eV": 0.25, "gap_type": "indirect", "valence_top_at": "Γ", "conduction_bottom_at": "near k = (1, 0.13, 0.13)", "least_direct_gap_eV": 1.09, "least_direct_gap_at": "near k = (0.25, 0.25, 0.25)", "band_gap_with_spin_orbit_eV": 0.0}, "ground_state": {"method": "r²SCAN", "program": "dft", "energy_above_hull_meV_per_atom": 71, "band_gap_eV": 0.0, "band_gap_with_spin_orbit_eV": 0.0, "magnetic_order": "none"}, "notes_on_the_results": {"notes": ["With the coupling, any gap is under 0.05 eV.", "The remaining notes are on the crystal's structure and ground state.", "Spin–orbit coupling takes the ground state's density of states at the Fermi level from 0.26 to 0.39 per eV per atom."]}, "run_times": {"this_property": ["HSE06 single point with band energies, 2 runs (14 atoms): 22 s (3×3×3 k-mesh, bands at 6 k-points) and 51 s (4×4×4 k-mesh, bands at 3 k-points) on 16 vCPUs (AMD EPYC).", "HSE06 single point, 2 runs (14 atoms): 16 s (3×3×3 k-mesh) and 24 s (4×4×4 k-mesh) on 16 vCPUs (AMD EPYC).", "HSE06+SOC single point with band energies (14 atoms, 4×4×4 k-mesh, bands at 1 k-point): 3.7 min on 32 vCPUs (AMD EPYC).", "Together these used 2.5 vCPU-hours."]}}